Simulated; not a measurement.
{"material": "amorphous SiO₂/largely crystalline HfO₂ with an oxide layer of 75% Nb and 25% Ga", "family": "dipole layers between amorphous silica and largely crystalline hafnia", "design": {"dopant": "Ga", "codopant": "Nb", "share": 75}, "added_cations_1e14_per_cm2": {"Ga": 1.81, "Nb": 5.44}, "method": "Learned potentials made this structure. NEP89 quenched the two films, and PET-MAD relaxed them, and then, with every mass set to 25 u, melted the middle of the stack at 5000 K, held it at 3200 K for 4.5 ps, cooled it to 1400 K in 9 ps and then to 100 K, and relaxed it. r²SCAN at 500 eV (PAW, Γ point, dipole correction) then relaxed it for up to 12 steps, towards 0.12 eV/Å. Atoms tagged 0 stayed where the potentials put them, and those tagged 2 moved as one body. The undoped stacks' and crystalline oxides' values were calculated beforehand in the DFT code, with the same PAW files. A threshold shift is the vacuum step of a blank, which is the same stack with a layer of HfO₂, less this stack's.", "check_against_measurements": "This method missed its check: for six elements, differences between mean shifts were 0.32 V off, where 0.25 was allowed and predicting no change gives 0.44. That supports a large change's direction, and not its size. The other quantities are unchecked. No measured shift was compared for Ga. No measured shift was compared for Nb.", "limits": "There is no silicon channel, gate metal or fixed charge, and the layer was put at the interface by hand. The potentials have no explicit long-range electrostatics. PET-MAD's energies favour large dipoles more than r²SCAN's do, so it probably exaggerates differences between layers. The slab's free faces can set its gap. The melt's height is fixed by an assumed volume for each oxide, which the added thickness mostly repeats.", "note": "This is one small glass. Its step scatters from glass to glass by 0.6 to 1.2 V, depending on the layer, so only the mean of many is a prediction. A state's shares are as the DFT code divides it among the atoms, and another division would give other shares.", "zero_of_the_shifts": "The blank only adds HfO₂ to HfO₂, which should shift nothing, yet its vacuum step lies 0.26 ± 0.05 V from that of the stack with no layer, for an unknown cause. So the zero of these shifts is unsure by about that much, and those from the blank were mostly more negative than the measured ones. This layer's mean shift is negative from the blank and positive from the stack with no layer, so the calculation doesn't show which way it moves a threshold.", "threshold_shift_of_all_cells_V": {"mean": -0.053, "standard_error": 0.064, "cells": 125, "mean_from_the_stack_with_no_layer": 0.201}, "r2SCAN": {"vacuum_step_hafnia_less_silica_eV": -2.298, "slab_gap_eV": 2.664, "highest_filled_state_shares": {"O": 0.96, "Si": 0.02, "Hf": 0.01, "Nb": 0.0, "Ga": 0.0}, "lowest_empty_state_shares": {"O": 0.34, "Si": 0.0, "Hf": 0.04, "Nb": 0.62, "Ga": 0.0}, "threshold_shift_V": 0.881, "largest_force_left_eV_per_angstrom": 0.077, "dopants": {"Ga": {"effective_coordination_number": 3.92, "oxygen_bond_angstrom": 1.867, "share_of_its_oxygens_on_Si": 0.25, "share_of_its_oxygens_on_Hf": 0.62}, "Nb": {"effective_coordination_number": 5.09, "oxygen_bond_angstrom": 1.953, "share_of_its_oxygens_on_Si": 0.27, "share_of_its_oxygens_on_Hf": 0.8}}, "Si_O_Si_bridges": 40, "oxygens_on_one_Si": 18, "O_O_bonds": 0}, "structure_from_the_learned_potentials": {"cell_angstrom": [10.5, 10.5, 30.0], "elements": "O O O O O O Si O O O O O Si Si O O Si O O Si O O Si Si O O O Si O Si Si O O O O O Si O O O Si O O Si Si Si O Si Si Si Si Si O O Si Si O O O O O Si O O Si O O O O O O O Hf O Hf Hf O Hf Hf Hf O Hf O O O O O O O Hf Hf O Hf Hf O O O O Hf O O O Hf O O O O Hf O O O O O Hf O O O Hf Hf Hf O Hf O O O Hf Hf O O O O O O O O O O Hf Hf O O O Hf O O O O O Nb O O Nb O Nb O O Nb O O O Ga O O O O O Nb Ga Nb O", "tags": "11011101000011110100001111110101011001101010001011111001111110011000000121112121222212212121211121221121211211122111211112222122112212222121112211111111111111111111111111", "positions_angstrom": [[2.881, 1.578, 15.558], [2.572, 8.315, 11.814], [5.738, 10.232, 6.576], [4.794, 1.506, 13.433], [3.676, 3.388, 12.039], [3.96, 10.46, 11.116], [6.43, 6.566, 7.804], [1.989, 5.357, 12.341], [1.25, 0.537, 7.689], [0.655, 1.933, 5.569], [3.642, 8.702, 7.014], [6.142, 5.999, 9.326], [4.967, 0.679, 19.409], [4.661, 6.095, 10.032], [10.068, 1.303, 9.342], [6.16, 9.982, 14.844], [0.728, 7.141, 8.205], [2.246, 1.745, 9.764], [9.621, 7.134, 5.659], [8.644, 1.46, 8.544], [10.139, 5.967, 7.963], [3.02, 0.403, 5.896], [3.322, 4.874, 11.562], [9.483, 8.301, 12.704], [4.594, 5.989, 11.673], [7.934, 8.829, 13.006], [8.184, 4.409, 11.456], [3.802, 9.295, 12.277], [0.461, 9.756, 5.464], [6.503, 8.732, 13.797], [0.999, 1.764, 8.726], [3.471, 4.931, 9.909], [2.16, 6.698, 7.553], [0.995, 7.296, 9.796], [6.18, 2.801, 11.643], [4.944, 6.432, 7.09], [1.363, 0.512, 6.073], [7.861, 2.359, 9.703], [9.324, 6.716, 12.388], [7.773, 0.113, 8.318], [3.087, 0.322, 9.781], [8.379, 9.39, 6.147], [5.603, 0.273, 17.868], [7.14, 9.61, 7.204], [4.124, 10.233, 6.954], [3.674, 7.267, 7.725], [5.284, 8.676, 12.669], [10.28, 2.947, 6.554], [1.055, 4.847, 13.592], [8.782, 5.214, 12.744], [1.311, 8.553, 10.767], [7.771, 2.824, 11.29], [10.126, 4.313, 13.046], [0.056, 8.493, 7.61], [9.87, 8.713, 6.157], [5.055, 2.965, 12.769], [10.372, 8.914, 11.458], [1.878, 5.973, 17.242], [8.542, 1.902, 12.39], [6.479, 7.585, 14.999], [10.23, 1.823, 18.809], [9.252, 5.818, 6.606], [8.962, 2.128, 7.092], [4.133, 6.334, 15.548], [1.476, 2.384, 15.246], [9.746, 4.379, 5.963], [3.961, 7.389, 9.32], [6.796, 8.162, 7.868], [7.65, 5.815, 7.012], [4.055, 0.388, 8.447], [0.745, 3.134, 7.869], [1.895, 9.713, 9.795], [5.184, 6.711, 23.006], [5.623, 4.112, 20.593], [3.452, 8.714, 20.4], [6.056, 5.424, 15.073], [5.183, 2.827, 24.48], [8.549, 0.455, 19.165], [3.433, 4.123, 24.11], [0.132, 3.052, 20.452], [1.684, 2.827, 24.482], [6.934, 9.374, 24.107], [10.434, 0.344, 22.721], [6.933, 2.873, 22.525], [5.302, 4.077, 13.915], [5.186, 8.079, 24.477], [5.183, 0.019, 24.532], [1.683, 1.726, 20.618], [3.431, 2.872, 22.525], [0.187, 6.697, 16.401], [3.433, 9.373, 24.107], [10.2, 9.775, 18.94], [6.931, 4.123, 24.109], [1.379, 0.401, 18.895], [8.53, 9.568, 20.769], [5.391, 9.676, 20.257], [3.433, 0.345, 22.718], [1.579, 9.529, 20.527], [8.681, 6.709, 23.007], [10.437, 8.124, 22.521], [5.27, 7.443, 17.694], [8.785, 1.802, 20.88], [10.434, 9.371, 24.108], [3.765, 5.049, 19.143], [3.434, 5.596, 22.72], [7.856, 3.825, 18.719], [4.726, 1.524, 20.904], [1.683, 6.709, 23.005], [8.849, 3.091, 15.329], [8.764, 7.006, 20.813], [8.9, 0.24, 15.172], [8.684, 8.078, 24.478], [8.683, 0.02, 24.536], [6.99, 8.312, 20.303], [0.833, 2.968, 16.608], [7.474, 9.174, 18.47], [10.434, 2.871, 22.527], [9.436, 3.254, 17.134], [10.364, 8.404, 20.436], [3.724, 3.28, 20.379], [1.892, 4.214, 20.595], [5.184, 1.46, 23.007], [3.434, 8.122, 22.523], [1.683, 5.269, 24.532], [5.183, 5.269, 24.534], [6.126, 9.064, 16.837], [1.683, 1.459, 23.009], [8.685, 2.828, 24.482], [0.048, 4.462, 18.984], [2.978, 7.639, 18.781], [8.68, 5.269, 24.536], [6.932, 5.595, 22.72], [1.614, 7.003, 20.904], [6.937, 8.124, 22.522], [1.683, 8.078, 24.476], [6.936, 0.347, 22.719], [1.684, 0.018, 24.535], [1.809, 5.807, 19.279], [10.432, 4.123, 24.111], [3.309, 9.921, 13.706], [5.555, 1.808, 15.851], [5.104, 7.169, 20.734], [8.685, 1.46, 23.01], [10.431, 5.595, 22.722], [1.861, 3.635, 14.294], [7.722, 5.354, 13.962], [10.438, 8.748, 13.94], [0.632, 5.967, 14.669], [7.263, 3.242, 20.494], [9.167, 5.427, 17.17], [6.716, 1.592, 19.556], [10.42, 9.801, 15.562], [4.133, 9.265, 16.256], [4.26, 0.512, 14.917], [3.407, 10.488, 19.173], [9.585, 8.406, 16.482], [6.164, 2.428, 17.396], [8.803, 4.42, 20.842], [0.52, 1.348, 14.425], [7.075, 6.366, 19.167], [5.207, 6.158, 19.112], [4.498, 2.326, 18.637], [1.05, 0.114, 16.923], [10.388, 6.978, 18.881], [1.692, 8.17, 15.991], [6.152, 4.237, 16.738], [8.88, 5.661, 19.198], [9.187, 1.813, 14.079], [3.282, 7.487, 16.686], [7.985, 1.646, 17.426]]}, "structure_after_r2SCAN": {"cell_angstrom": [10.5, 10.5, 30.0], "elements": "O O O O O O Si O O O O O Si Si O O Si O O Si O O Si Si O O O Si O Si Si O O O O O Si O O O Si O O Si Si Si O Si Si Si Si Si O O Si Si O O O O O Si O O Si O O O O O O O Hf O Hf Hf O Hf Hf Hf O Hf O O O O O O O Hf Hf O Hf Hf O O O O Hf O O O Hf O O O O Hf O O O O O Hf O O O Hf Hf Hf O Hf O O O Hf Hf O O O O O O O O O O Hf Hf O O O Hf O O O O O Nb O O Nb O Nb O O Nb O O O Ga O O O O O Nb Ga Nb O", "tags": "11011101000011110100001111110101011001101010001011111001111110011000000121112121222212212121211121221121211211122111211112222122112212222121112211111111111111111111111111", "positions_angstrom": [[3.012, 1.676, 15.346], [2.536, 8.309, 11.778], [5.738, 10.232, 6.576], [4.841, 1.445, 13.205], [3.642, 3.331, 11.908], [3.966, 10.432, 11.056], [6.43, 6.566, 7.804], [1.936, 5.326, 12.054], [1.25, 0.537, 7.689], [0.655, 1.933, 5.569], [3.642, 8.702, 7.014], [6.142, 5.999, 9.326], [5.103, 0.748, 19.076], [4.664, 6.079, 9.987], [10.063, 1.315, 9.352], [6.25, 10.009, 14.61], [0.728, 7.141, 8.205], [2.234, 1.729, 9.775], [9.621, 7.134, 5.659], [8.644, 1.46, 8.544], [10.139, 5.967, 7.963], [3.02, 0.403, 5.896], [3.305, 4.806, 11.394], [9.474, 8.299, 12.48], [4.553, 5.926, 11.617], [7.934, 8.835, 12.744], [8.134, 4.458, 11.252], [3.789, 9.27, 12.19], [0.461, 9.756, 5.464], [6.54, 8.744, 13.574], [0.999, 1.764, 8.726], [3.535, 4.881, 9.761], [2.16, 6.698, 7.553], [1.005, 7.256, 9.791], [6.154, 2.831, 11.465], [4.944, 6.432, 7.09], [1.363, 0.512, 6.073], [7.82, 2.417, 9.568], [9.33, 6.725, 12.133], [7.773, 0.113, 8.318], [3.081, 0.316, 9.747], [8.379, 9.39, 6.147], [5.736, 0.338, 17.533], [7.14, 9.61, 7.204], [4.124, 10.233, 6.954], [3.674, 7.267, 7.725], [5.265, 8.618, 12.536], [10.28, 2.947, 6.554], [1.04, 4.84, 13.323], [8.782, 5.238, 12.513], [1.319, 8.554, 10.691], [7.738, 2.875, 11.128], [10.109, 4.306, 12.796], [0.056, 8.493, 7.61], [9.87, 8.713, 6.157], [5.045, 2.933, 12.601], [10.362, 8.983, 11.293], [1.961, 6.027, 16.913], [8.544, 1.945, 12.184], [6.577, 7.622, 14.797], [10.371, 1.896, 18.503], [9.252, 5.818, 6.606], [8.962, 2.128, 7.092], [4.203, 6.392, 15.218], [1.585, 2.408, 14.984], [9.746, 4.379, 5.963], [3.961, 7.389, 9.32], [6.796, 8.162, 7.868], [7.65, 5.815, 7.012], [4.055, 0.388, 8.447], [0.745, 3.134, 7.869], [1.932, 9.673, 9.706], [5.343, 6.808, 22.662], [5.755, 4.205, 20.241], [3.586, 8.781, 20.056], [6.075, 5.44, 14.824], [5.342, 2.924, 24.135], [8.692, 0.523, 18.841], [3.593, 4.22, 23.765], [0.275, 3.134, 20.119], [1.843, 2.924, 24.138], [7.094, 9.471, 23.763], [10.593, 0.441, 22.377], [7.093, 2.97, 22.181], [5.33, 4.022, 13.756], [5.346, 8.176, 24.133], [5.343, 0.116, 24.187], [1.854, 1.822, 20.285], [3.591, 2.969, 22.18], [0.272, 6.794, 16.088], [3.593, 9.47, 23.763], [10.344, 9.86, 18.635], [7.091, 4.22, 23.765], [1.518, 0.483, 18.568], [8.661, 9.638, 20.438], [5.529, 9.736, 19.915], [3.593, 0.442, 22.373], [1.728, 9.61, 20.198], [8.841, 6.806, 22.663], [10.596, 8.22, 22.177], [5.391, 7.426, 17.378], [8.932, 1.889, 20.549], [10.593, 9.468, 23.764], [3.888, 5.099, 18.802], [3.594, 5.693, 22.376], [8.009, 3.884, 18.405], [4.874, 1.599, 20.575], [1.843, 6.806, 22.661], [8.952, 3.15, 15.05], [8.919, 7.082, 20.485], [9.003, 0.283, 14.879], [8.844, 8.175, 24.134], [8.843, 0.117, 24.192], [7.129, 8.376, 19.969], [0.94, 2.987, 16.345], [7.598, 9.218, 18.152], [10.594, 2.968, 22.183], [9.554, 3.324, 16.833], [10.517, 8.486, 20.099], [3.843, 3.34, 20.035], [2.026, 4.298, 20.283], [5.344, 1.557, 22.662], [3.594, 8.219, 22.178], [1.843, 5.366, 24.188], [5.343, 5.366, 24.19], [6.254, 9.042, 16.552], [1.843, 1.556, 22.665], [8.844, 2.925, 24.138], [0.19, 4.545, 18.67], [3.094, 7.701, 18.441], [8.839, 5.366, 24.191], [7.092, 5.692, 22.375], [1.774, 7.088, 20.565], [7.097, 8.221, 22.177], [1.843, 8.174, 24.132], [7.096, 0.444, 22.375], [1.844, 0.115, 24.19], [1.945, 5.869, 18.946], [10.592, 4.22, 23.767], [3.331, 9.937, 13.609], [5.715, 1.886, 15.516], [5.25, 7.222, 20.398], [8.845, 1.557, 22.666], [10.591, 5.692, 22.377], [1.893, 3.669, 14.029], [7.747, 5.392, 13.743], [10.424, 8.658, 13.747], [0.646, 5.979, 14.384], [7.392, 3.308, 20.15], [9.289, 5.498, 16.871], [6.86, 1.643, 19.255], [10.52, 9.849, 15.276], [4.238, 9.293, 16.031], [4.352, 0.532, 14.75], [3.547, 10.559, 18.852], [9.691, 8.514, 16.28], [6.298, 2.465, 17.07], [8.939, 4.503, 20.524], [0.636, 1.366, 14.157], [7.228, 6.409, 18.85], [5.364, 6.165, 18.798], [4.635, 2.382, 18.311], [1.187, 0.156, 16.618], [10.529, 7.056, 18.561], [1.788, 8.232, 15.663], [6.232, 4.308, 16.503], [9.031, 5.74, 18.885], [9.288, 1.856, 13.817], [3.36, 7.526, 16.379], [8.131, 1.698, 17.129]]}, "run_times": ["melt and quench of 2 cells with the learned potential PET-MAD, 64 runs (170 atoms): 2,083 to 6,668 s each on 4 vCPUs (AMD EPYC, Intel Xeon).", "r²SCAN relaxation, 128 runs (170 atoms): 102 to 1,479 s each on 16 vCPUs (AMD EPYC, Intel Xeon).", "HSE06 single point, 4 runs (170 atoms): 487 to 857 s each on 16 vCPUs (AMD EPYC, Intel Xeon)."]}